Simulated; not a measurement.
{"formula": "Ag2In2Te3S", "space_group": "C2", "property": "relaxed structure and formation energy", "method": {"name": "r²SCAN+rVV10", "program": "dft", "known_error": "On compounds with a large volume per atom in our tests, it missed measured formation enthalpies by 0.06 eV per atom and volumes by 1.7% on average. Its competing phases and elements may have used any of our builds. Put on one zero, their energies agreed within 0.13 meV per atom in nine of ten, but about one magnetic run in fifty ended in another state."}, "notes": ["A learned potential took the relaxation's first steps, and DFT finished it. No distortion of lower symmetry was looked for, except any that an order of spins or orbitals brings, so the crystal may be unstable against one.", "The values with spin–orbit coupling rest on a further run, with no atom moved. All the others leave it out.", "The hull is built from a list of measured and predicted phases of these elements, in the same method. Most of those were relaxed by a learned potential and then loosely by DFT, which in a few left the potential's cell as it was.", "In our tests the cohesive energies of 22 transition metals missed by 0.4 eV per atom on average, and a compound carries its elements' errors in proportion.", "A label such as Te1 counts that element's sites, in the structure's order.", "The formation energy is relative to fcc Ag, fcc In, trigonal Te and orthorhombic S₈.", "Our list of phases has no other structure of this formula, so none was compared.", "r²SCAN+rVV10 puts Cu's and Ag's filled d levels too high, so such a compound's gap is typically 0.6 to 1.1 eV too narrow, and can close.", "With spin–orbit coupling a gap in r²SCAN+rVV10 is usually too narrow, so it needn't be nearer the real one than the gap without."], "caution": "Some of these results are doubtful; see the notes after them.", "structure": {"cell": {"a": 13.753, "b": 6.366, "c": 6.272, "beta": 116.12}, "sites": [["Ag", "4c", 0.1113, 0, 0.8247], ["In", "4c", 0.1216, 0.4691, 0.3816], ["Te", "2a", 0, 0.735, 0], ["Te", "4c", 0.248, 0.2225, 0.2353], ["S", "2b", 0, 0.2532, 0.5]], "relaxed_in": "r²SCAN+rVV10", "before_relaxation": {"source": "a calculated one, made by putting other elements into a structure from the Materials Project or the Crystallography Open Database and relaxing it with the learned potential PET-OMat", "space_group": "C2", "cell": {"a": 13.893, "b": 6.461, "c": 6.391, "beta": 115.76}, "sites": [["Ag", "4c", 0.1133, 0, 0.8354], ["In", "4c", 0.1206, 0.4639, 0.3825], ["Te", "2a", 0, 0.7288, 0], ["Te", "4c", 0.2499, 0.2208, 0.2379], ["S", "2b", 0, 0.2412, 0.5]]}}, "values": {"formation_energy_eV_per_atom": -0.369, "energy_above_hull_meV_per_atom": 22, "cohesive_energy_eV_per_atom": 3.15, "band_gap_eV": 0.6, "gap_is_direct": true, "least_direct_gap_eV": 0.6, "density_g_per_cm3": 5.79, "volume_Å3_per_atom": 30.82, "magnetic_order": "none", "formation_energy_with_spin_orbit_eV_per_atom": -0.364, "band_gap_with_spin_orbit_eV": 0.49, "least_direct_gap_with_spin_orbit_eV": 0.49, "dimensions_of_bonding": 3, "is_polar": true, "nearest_neighbours_Å": {"Ag–S": 2.52, "In–S": 2.52, "Ag–Te": 2.77, "In–Te": 2.78}, "neighbours": {"Ag": "1 S at 2.52 Å and 3 Te (1 at 2.77 and 2 at 2.81 Å) [AgSTe₃ tetrahedron, angles 102 to 121°]", "In": "1 S at 2.52 Å and 3 Te (1 at 2.78, 1 at 2.79 and 1 at 2.80 Å) [InSTe₃ tetrahedron]", "Te1": "2 In at 2.80 Å and 2 Ag at 2.81 Å", "Te2": "2 Ag at 2.77 and 2.81 Å and 2 In at 2.78 and 2.79 Å", "S": "2 In at 2.52 Å and 2 Ag at 2.52 Å"}, "shortest_distances_of_other_pairs_Å": {"Ag–Ag": 3.87}, "lowest_mixture_of_other_formulas": [{"formula": "AgInTe2", "space_group": "I-42d", "share_of_atoms": 0.688, "formation_energy_eV_per_atom": -0.325, "structure_is_from": "the Materials Project"}, {"formula": "AgIn5S8", "space_group": "F-43m", "share_of_atoms": 0.219, "formation_energy_eV_per_atom": -0.731, "structure_is_from": "the Materials Project"}, {"formula": "Ag2Te", "space_group": "P2_1/c", "share_of_atoms": 0.094, "formation_energy_eV_per_atom": -0.081, "structure_is_from": "the Materials Project"}], "energy_above_that_mixture_meV_per_atom": 22}, "notes_on_the_results": {"notes": ["With a gap as narrow as this crystal's, r²SCAN+rVV10 can put the wrong valley lowest, as it does in Ge.", "Through its 3 Te and 1 S, Ag shares corners with 4 Ag (Ag–S/Te–Ag 100 to 115°) and 8 In. Through its 3 Te and 1 S, In shares corners with 8 Ag and 4 In (In–S/Te–In 106 to 114°).", "No moments survive from a start with parallel spins.", "The band gap is direct, at Γ."]}, "run_times": {"relaxation_and_ground_state": ["r²SCAN+rVV10 single point, 4 runs (8 atoms): from 9 s (48 k-points) to 48 s (192 k-points) on 4 vCPUs, summing to 95 s.", "r²SCAN+rVV10 relaxation (8 atoms, 75 k-points, 6 steps): 22 s on 4 vCPUs (Intel Xeon 6975P-C).", "r²SCAN+rVV10 single point with band energies (8 atoms, 96 k-points, bands at 141 k-points): 27 s on 16 vCPUs (Intel Xeon).", "r²SCAN+rVV10 single point with band energies (8 atoms, 96 k-points, bands at 5 k-points): 13 s on 4 vCPUs (Intel Xeon 6975P-C).", "r²SCAN+rVV10+SOC single point with band energies (8 atoms, 48 k-points, bands at 10 k-points): 66 s on 4 vCPUs (Intel Xeon Platinum 8488C).", "r²SCAN+rVV10+SOC single point with band energies (8 atoms, 48 k-points, with a search for the band edges over many further k-points): 2.1 min on 16 vCPUs (Intel Xeon).", "Together these used 54 vCPU-minutes."]}}